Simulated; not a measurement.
{"formula": "Ti3Zn2Al4", "space_group": "C2/m", "property": "optical response and colour of a metal", "method": {"name": "r²SCAN", "program": "dft", "known_error": "In our tests on 21 metals, its reflectance near 633 nm missed the measured one by 4 percentage points in the median, but by 19 to 28 in copper, TiN and AuAl₂, and in an earlier test by 38 in VN."}, "notes": ["The spectrum is that of independent particles, without local fields or spin–orbit coupling. The free electrons' damping isn't calculated, but taken as 0.1 eV. The transitions between bands are smeared by 0.1 eV, and their lifetimes, which would smooth peaks and dips, are left out.", "A reflectance is a flat surface's at normal incidence, and the colour is that of its mirror reflection in daylight. They and ε are means over polarisations. The film is free-standing and has that mean ε, and the sunlight is AM1.5G. The sphere is far smaller than the wavelength, and a value for a range is a mean over photon energy. The dip is the lowest clear local minimum from 390 to 750 nm, and its place is only rough.", "The lowest plasmon is taken as the first energy at which ε₁ rises through zero with an ε₂ under 2, or under 5 if that zero is sharp. The strongest peak of energy loss can lie far higher. Over 8 eV ε₁ often grazes zero, so the plasmon can be many eV wide, and another zero could have counted. Its energy hasn't been tested against measurement."], "values": {"unscreened_plasma_energy_of_free_electrons_eV": 3.49, "least_unscreened_plasma_energy_over_polarisations_eV": 2.05, "polarisation_of_plasmon_and_onset": "in the direction in which the crystal conducts best", "lowest_plasmon_eV": 16.2, "interband_onset_eV": null, "reflectance_percent": {"450 nm": 40, "550 nm": 43, "633 nm": 44, "650 nm": 45}, "permittivity_at_633_nm": {"ε1": 4.3, "ε2": 14}, "dip_in_reflectance": {"wavelength_nm": 460, "reflectance_percent": 40}, "interband_ε2": {"0.5 eV": 33, "0.75 eV": 33, "1 eV": 30, "1.25 eV": 25, "1.5 eV": 20, "2 eV": 14, "3 eV": 14, "5 eV": 21}, "colour_CIELAB": {"L*": 71, "a*": 0, "b*": 2, "C*": 2}, "sunlight_absorbed_by_an_opaque_piece_percent": 49, "daylight_through_a_10_nm_film_percent": 31, "width_of_hyperbolic_range_eV": 0.0, "absorption_of_a_small_sphere_in_water_um2_per_um3": {"400 to 700 nm": 13, "700 to 1350 nm": 6.3}, "mean_interband_ε2_from_800_to_2500_nm": 28}, "structure": {"cell": {"a": 9.449, "b": 4.278, "c": 7.968, "beta": 120.06}, "sites": [["Ti", "2a", 0, 0, 0], ["Ti", "4i", 0.3354, 0, 0.3318], ["Zn", "4i", 0.3879, 0, 0.7195], ["Al", "4i", 0.06, 0, 0.3895], ["Al", "4i", 0.2813, 0, 0.9421]], "relaxed_in": "r²SCAN", "starting_structure": "a calculated one from the Alexandria database"}, "ground_state": {"method": "r²SCAN", "program": "dft", "energy_above_hull_meV_per_atom": 50, "magnetic_order": "none"}, "notes_on_the_results": {"notes": ["The free electrons' plasma energy is 3.49 eV (5.3 at 52° from a, 2.2 along b and 2.0 at 22° from c). The plasmon is given for light polarised in the direction in which the crystal conducts best. That polarisation's ε₁ first rises through zero at 1.73 eV, but with an ε₂ of 13 that is too damped to count as a plasmon. The lowest zero that is sharp, or has little loss, is the plasmon at 16.20 eV.", "Up to 8 eV, the mean ε₂ of the transitions between bands has a local peak of 22 at 4.9 eV. For light polarised in the direction in which the crystal conducts best, the ε₂ of the transitions between bands is already over 1 at 0.3 eV, the lowest energy that is looked at, so no onset is given. A clear window, in which it stays under 1 just above the plasmon, is looked for only where the plasmon lies under 5 eV.", "At 633 nm, depending on the polarisation, the reflectance runs from 41 to 46%, a contrast of 5 points.", "The absorption of a small sphere of it in water has no strong, clear peak between 0.5 and 5 eV, but rises to 27 μm² per μm³ by 5 eV. The sphere's plasmon needs ε₁ near −3.5 and a small ε₂.", "From 0.3 eV, the lowest energy that is looked at, to 1.73 eV, ε₁ is negative for one polarisation and positive for another, and that is the widest of several such stretches. But to count as hyperbolic it has to be larger in size than ε₂ in both, and no such range is 0.05 eV wide. Within that stretch it comes nearest at 0.53 eV, where ε is −81 + 33i at 51° from a and 25 + 44i along b."]}, "run_times": {"this_property": ["r²SCAN single point with independent-particle optics (9 atoms, 480 k-points, 240-point k-mesh for the optics, 96 bands, k·p interpolation between the k-points): 64 s on 4 vCPUs (AMD EPYC)."]}}